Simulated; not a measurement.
{"formula": "Mn8Co", "space_group": "I4/mmm", "property": "magnetic moments under pressure", "method": {"name": "r²SCAN, from cells of slightly less and more volume with the shape and atoms relaxed, at 0 K", "program": "dft", "known_error": "In our tests of r²SCAN on three strongly magnetic metals, the net moment's fall with pressure was within 12% of the measured one in two of them, but three times too small in YFe₂, and in 29 crystals whose d ln m/d ln V was 1 or more, another meta-GGA found no magnetic order in half, and typically differed by a factor of two in the rest."}, "notes": ["r²SCAN can give V, Cr or Mn moments that are too large, or that the real metal lacks, and may then make it far too soft. In one test, on ten metals in which a third or more of the atoms were of those elements and had at least 1 μB, three bulk moduli were 24 to 43% below the measured ones, and the rest within 18%.", "The remaining notes are on the crystal's structure and ground state.", "r²SCAN puts the magnetic metals Cr, Fe and Co too low in energy beside many of their compounds, so one that has been made can seem unstable, most of all where that element is among its competing phases.", "r²SCAN can give a metal moments that are too large, or that the real one lacks, and can choose the wrong order.", "r²SCAN's large moments on Mn made several metals' volumes over 5% too large in our tests."], "caution": "Some of these results are doubtful; see the notes after them.", "values": {"log_moment_slope_with_log_volume": 0.63, "hydrostatic_bulk_modulus_GPa": 87.6}, "structure": {"cell": {"a": 9.041, "c": 3.096}, "sites": [["Mn", "8h", 0.3395, 0.3395, 0], ["Mn", "8i", 0.3294, 0, 0], ["Co", "2a", 0, 0, 0]], "relaxed_in": "r²SCAN", "starting_structure": "a calculated one from the Alexandria database"}, "ground_state": {"method": "r²SCAN", "program": "dft", "energy_above_hull_meV_per_atom": 34, "magnetic_order": "antiferromagnetic"}, "notes_on_the_results": {"notes": ["With 2% less and more volume (steps of 0.02 in ln V), and the shape and atoms relaxed, in the same magnetic order, the pressure changes by +1.83 and −1.68 GPa, which is a bulk modulus of 87.6 GPa. Each 1% of volume changes a by 0.42% and c by 0.17%.", "The integral of the spin density's size, which is 3.67 μB per atom, changes by −1.27% when squeezed and by +1.23% when stretched, so d ln m/d ln V is 0.63.", "Its elastic constants didn't settle whether the structure is mechanically stable, and these results are for it with its symmetry kept.", "The remaining notes are on the crystal's structure and ground state.", "The crystal's relaxation moved far from the starting structure."]}, "run_times": {"this_property": ["r²SCAN relaxation in a fixed cell, 7 runs (18 atoms, 352 k-points, spin-polarised): from 18 s (1 step) to 36 s (3 steps) on 16 vCPUs (AMD EPYC), summing to 3.3 min."]}}